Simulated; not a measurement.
{"series": "Two layers of GaSe, parallel", "what_changes": "the density of added electrons", "about": "These values are gathered from the members' own records, and the series may have further members that aren't given here. A pair of members is compared in the methods that have both. The methods disagree on it if two put it in opposite orders, each by more than any stated margin, and it's otherwise too close to tell if one is within that margin. Signs are counted likewise. A percentage is null where the mean size is within the margin. Agreement between methods doesn't show that they're right.", "quantities": [{"quantity": "the potential's step in the first hollow (AbbA BccB), in mV", "methods_and_checks": ["Plane-wave PAW DFT in VASP, for free-standing layers with static nuclei, each in its method's own structure. Each layer's type of structure is assumed, and it may never have been made in that form. A stacking's letters are its planes' sites from the bottom, with capitals for the anions and a space between layers. A step is the electrostatic potential in the vacuum above less that below. With carriers, r²SCAN+rVV10's steps are 38% off those measured in bilayers over one gate, and mostly too high. The atoms are held."], "members": [{"member": "−3×10¹³ electrons/cm²", "r²SCAN+rVV10": -11.2, "LDA": -22.9}, {"member": "−1×10¹³ electrons/cm²", "r²SCAN+rVV10": -14.9, "LDA": -27.7}, {"member": "−0.3×10¹³ electrons/cm²", "r²SCAN+rVV10": -16.8, "LDA": -29.9}, {"member": "0×10¹³ electrons/cm²", "r²SCAN+rVV10": -17.7, "LDA": -30.9}, {"member": "+0.3×10¹³ electrons/cm²", "r²SCAN+rVV10": -14.1, "LDA": -28.4}, {"member": "+1×10¹³ electrons/cm²", "r²SCAN+rVV10": -7.7, "LDA": -22.7}, {"member": "+3×10¹³ electrons/cm²", "LDA": -11.9}]}, {"quantity": "the energy of the bridge over the first hollow (AbbA BccB), in meV per cell"}]}